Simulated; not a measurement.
{"material": "monolayer PdSe₂ on Mo(110)", "family": "contacts to monolayer semiconductors", "design": {"channel": "PdSe2", "contact": "Mo", "face": null}, "method": "r²SCAN+rVV10 with PAW at 420 eV and 0.1 eV of Gaussian smearing relaxes one sheet on a slab at least 6.5 Å thick, from a structure that the learned potential PET-MAD has chosen and relaxed. A metal's values are the mean of two thicknesses. The free sheet's band edges are HSE06's, with spin–orbit shifts from r²SCAN in VASP.", "check_against_measurements": {"summary": "Against published spectra of 18 monolayers on clean conductors (such as those of Bruix et al.), hole barriers were 0.20 eV off (root mean square, and 0.64 at worst), and the change from one channel to another 0.13 eV off, while three monolayer transistors' electron barriers (Xing et al. and Liu et al.) were 0.16 to 0.63 eV under the calculated ones. The change from one contact to another is much less sure: in those spectra it was 0.23 eV off, no better than predicting no change (0.20), and in devices, mostly of thicker flakes that were calculated as one sheet, it was 0.34 eV off against 0.42, a gain that rests on one laboratory's series, with only 5 of 14 large calculated changes measured at half their size or more. One more measured contact gave no result, as its relaxation didn't settle. A later comparison, with one spectrum each of MoSSe, WSSe, PtTe₂, phosphorene, arsenene and PbI₂ (such as that of Sakano et al.), was worse: their hole barriers were 0.38 eV off (0.73 for phosphorene), and a change of channel 0.41 eV, against 0.73 for predicting none. Beyond those, only the dichalcogenides of Mo and W, PtSe₂, InSe and GaSe were compared. The other properties, the metallic compounds and most of the other contacts weren't.", "properties": {"electron barrier": {"bar": "missed, with an error of 0.23 eV in a change of contact in spectra, against 0.20 for predicting no change, though it met the bar in devices and, over all the spectra, for a change of channel", "least_change_taken_as_resolved": "0.45 eV"}, "hole barrier": {"bar": "missed, with an error of 0.23 eV in a change of contact in spectra, against 0.20 for predicting no change, though it met the bar in devices and, over all the spectra, for a change of channel", "least_change_taken_as_resolved": "0.45 eV"}}, "failed": {"a barrier's change between two contacts, against spectra": "an error in a change of 0.23 eV, against a bar of 0.40 and 0.20 for predicting no change, though it beat that against devices"}}, "no_result": "The atoms were still rearranging after 58 steps of relaxation.", "run_times": ["starting structure from the learned potential PET-MAD, 2 runs (100 to 119 atoms): 94 to 102 s each on 16 vCPUs (AMD EPYC).", "r²SCAN+rVV10 relaxation in our DFT code, 4 runs (100 to 119 atoms): 1,431 to 1,859 s each on 60 vCPUs (AMD EPYC).", "r²SCAN+rVV10 single points on the whole and its two parts in our DFT code (119 atoms): 280 s on 60 vCPUs (AMD EPYC).", "r²SCAN+rVV10 single point in our DFT code (119 atoms): 185 s on 60 vCPUs (AMD EPYC)."]}